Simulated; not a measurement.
{"formula": "InGa7O12", "space_group": "P-1", "property": "point defect", "of": {"defect": "O vacancy", "site": ["O", "2i", 0.0561, 0.2724, 0.0384]}, "method": {"name": "HSE06 supercell at one k-point, with the atoms held where r²SCAN left them after a search in PBEsol, and corrected for its size", "program": "VASP 6.6.1, with our DFT code for the band gap and the permittivities, and pydefect 0.10.1 for the correction", "known_error": "Seven anion vacancies' levels were 0.5 eV from measured ones on average."}, "notes": ["Only the nearest neighbours are listed, so longer bonds may be left out.", "The remaining notes are on the crystal's structure and ground state.", "The gap in r²SCAN is typically 20 to 30% too narrow, by our tests."], "caution": "Some of these results are doubtful; see the notes after them.", "structure": {"cell": {"a": 7.648, "b": 7.747, "c": 8.508, "alpha": 72.23, "beta": 75.52, "gamma": 67.08}, "sites": [["In", "2i", 0.0227, 0.2895, 0.2882], ["Ga", "2i", 0.0923, 0.0959, 0.7071], ["Ga", "2i", 0.1645, 0.6662, 0.0469], ["Ga", "2i", 0.2274, 0.4593, 0.4589], ["Ga", "2i", 0.2801, 0.0402, 0.0355], ["Ga", "2i", 0.3498, 0.8414, 0.4509], ["Ga", "2i", 0.4175, 0.4071, 0.7948], ["Ga", "2i", 0.4774, 0.2107, 0.2099], ["O", "2i", 0.0352, 0.3173, 0.536], ["O", "2i", 0.0561, 0.2724, 0.0384], ["O", "2i", 0.1259, 0.8711, 0.1334], ["O", "2i", 0.1369, 0.8988, 0.6093], ["O", "2i", 0.2163, 0.4606, 0.6877], ["O", "2i", 0.2259, 0.4456, 0.2201], ["O", "2i", 0.3023, 0.0197, 0.8104], ["O", "2i", 0.3021, 0.0537, 0.2687], ["O", "2i", 0.3708, 0.6182, 0.8786], ["O", "2i", 0.3724, 0.6361, 0.3702], ["O", "2i", 0.4452, 0.2248, 0.4411], ["O", "2i", 0.4649, 0.1912, 0.973]], "relaxed_in": "r²SCAN", "starting_structure": "an ordered model of a disordered alloy, made by putting other elements into a structure from the Materials Project or the Crystallography Open Database and relaxing it with the learned potential PET-OMat"}, "values": {"host_band_gap_eV": 3.94, "stable_charges": [2, 0], "further_charges_may_be_stable": true, "transition_levels": [{"charges": "+2/0", "above_valence_band_eV": 2.62, "below_conduction_band_eV": 1.31}]}, "ground_state": {"method": "r²SCAN", "program": "our DFT code", "energy_above_hull_meV_per_atom": 7, "magnetic_order": "none"}, "notes_on_the_results": {"notes": ["Charges from +2 to 0 were calculated, in a supercell of 120 atoms whose images lie 9.9 Å apart. There, at one mean-value k-point, away from Γ, VASP relaxed ten defect structures with PBEsol, and then, with r²SCAN, the best at each charge that the defect held. A relaxation stops, often at its first step in the second functional, once it is predicted to gain under 4 meV more in the first or 8 meV in the second, and that gain is counted. One that runs out of steps may have up to 50 meV left. The size correction (after Kumagai and Oba) uses a static permittivity of 9.9 to 12.3 by axis. Of three sites it is on the one that is lowest at a charge of +2, by 0.01 and 0.50 eV in PBEsol. Its other charges were started only there, and on another site its levels may differ. Of the twelve sites that O has, only three were calculated.", "VASP then ran HSE06 on three of the defect's structures and on the perfect cell, with the atoms held. Those are the states that were stable in r²SCAN or might become so, and the hybrid hasn't tested any other charge. The valence-band top is the perfect cell's highest level, moved by r²SCAN's step from its k-point to the true top, and the gap of 3.9 eV is HSE06's by our DFT code.", "As the Fermi level rises through the gap, the defect's charge goes from +2 to 0. (+2/0) lies 2.62 eV above the valence-band top and 1.31 eV below the conduction-band bottom. It takes more than one electron at once (negative U), and there the charge +1 lies 0.31 eV higher. No negative state was found to be stable in the gap.", "Counting from the valence-band top, the study from r²SCAN's energies, in the same gap, has (+2/0) at 2.52 eV.", "At a charge of +2, one Ga atom nearby moves 1.1 Å away from the site, and then has 3 O at 1.83 Å. At a charge of 0, its 2 nearest Ga (at first 1.84 to 1.94 Å away) move by up to 0.2 Å outwards and 0.2 Å inwards, and its nearest In (at first 2.11 Å away) moves about 0.3 Å inwards.", "No run was made at a negative charge, since the search stops where PBEsol shows no level of the defect's own for more electrons, so such a state isn't ruled out.", "HSE06 often makes so wide a gap too narrow, by a few tenths of an eV or, in the widest, by over 2 eV, so levels may lie further from one edge or both than is given, and one just inside the true gap may be missed."]}, "run_times": {"this_property": ["Our DFT code, r²SCAN single point (40 atoms, 3×3×3 k-mesh): 18 s on 4 vCPUs (Intel Xeon 6975P-C).", "Our DFT code, HSE06 single point (40 atoms, 3×3×3 k-mesh): 2.3 min on 32 vCPUs (AMD EPYC).", "Our DFT code, r²SCAN single point with band energies (40 atoms, 48 k-points, bands at 4 k-points): 41 s on 4 vCPUs (Intel Xeon 6975P-C).", "Our DFT code, r²SCAN DFPT Γ-point phonons, permittivity and Born charges with their ground state (40 atoms, 48 k-points, further k-points of its own for the field's response): 7.9 min on 16 vCPUs (AMD EPYC).", "pydefect, finite-size charge corrections, 10 runs: 2 to 3 s each on 4 vCPUs (Intel Xeon), summing to 28 s.", "Its runs, timed or not, include those on the perfect crystal, and the semilocal search for the defect's structures."]}}